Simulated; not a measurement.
{"formula": "Ca2Al2O5", "space_group": "Ima2", "property": "point defect", "of": {"defect": "Si on Al's site", "site": ["Al", "4b", 0.25, 0.5744, 0.0427]}, "method": {"name": "DD-RSH-CAM supercell at one k-point, with the atoms relaxed from where r²SCAN left them after a search in PBEsol, and corrected for its size, with r²SCAN's changes of energy in a larger supercell of 216 atoms", "program": "VASP 6.6.1, with our DFT code for the band gap and the permittivities, and pydefect 0.10.1 for the correction", "known_error": "Seventeen donors' levels were 0.19 eV from measured ones on average, but the six deeper than 0.1 eV were 0.4 off and the worst 1.7; those tests had no larger supercell and no relaxation in the hybrid."}, "notes": ["Only the nearest neighbours are listed, so longer bonds may be left out. An element's sites are numbered in the order in which the structure lists them.", "In our tests on nine oxides of Zn, Cd or main-group metals, DD-RSH-CAM's gap was always wider than the measured one, by 0.7 eV on average. So this gap may be too wide, and levels may lie nearer one edge or both than is given.", "The remaining notes are on the crystal's structure and ground state.", "The measured crystal that matches it was made under high pressure, and may be only metastable at normal pressure.", "The gap in r²SCAN is typically 20 to 30% too narrow, by our tests."], "caution": "Some of these results are doubtful; see the notes after them.", "structure": {"cell": {"a": 14.374, "b": 5.404, "c": 5.228}, "sites": [["Ca", "8c", 0.1074, 0.0245, 0], ["Al", "4a", 0, 0, 0.4936], ["Al", "4b", 0.25, 0.5744, 0.0427], ["O", "4b", 0.25, 0.6365, 0.3791], ["O", "8c", 0.0104, 0.7477, 0.2447], ["O", "8c", 0.1412, 0.0562, 0.4792]], "relaxed_in": "r²SCAN", "starting_structure": "a measured one from the Crystallography Open Database"}, "values": {"host_band_gap_eV": 7.14, "stable_charges": null, "transition_levels": [{"charges": "+1/-1", "above_valence_band_eV": null, "below_conduction_band_eV": null}]}, "ground_state": {"method": "r²SCAN", "program": "our DFT code", "energy_above_hull_meV_per_atom": 0, "magnetic_order": "none"}, "notes_on_the_results": {"notes": ["Charges from +1 to −1 were calculated, in a supercell of 90 atoms whose images lie 11.0 Å apart. There, at one mean-value k-point, away from Γ, VASP relaxed 28 defect structures with PBEsol, and then, with r²SCAN, the best at each charge that the defect held. A relaxation stops, often at its first step in the second functional, once it is predicted to gain under 4 meV more in the first or 8 meV in the second, and that gain is counted. One that runs out of steps may have up to 50 meV left. The size correction (after Kumagai and Oba) uses a static permittivity of 9.8 to 14.3 by axis. Each of two sites of Al had its own search through the charges. The numbers here are for the site Al2, on which the defect costs least in PBEsol at a charge of +1.", "VASP then relaxed the perfect cell and three of the defect's structures in DD-RSH-CAM, on the same lattice. The perfect cell's atoms moved by up to 0.01 Å, which gained 0.05 eV, and the defect's structures were given the same moves beforehand. The valence-band top is the perfect cell's highest level, moved by r²SCAN's step from its k-point to the true top. The gap of 7.14 eV is DD-RSH-CAM's by our DFT code on r²SCAN's structure, plus the 0.07 eV by which relaxing widened it at the cell's k-point. DD-RSH-CAM's share of exact exchange falls from 100% at short range to 31% at long range, which is the inverse of the crystal's electronic permittivity, and is half way between at 0.3 Å.", "The study in r²SCAN has these doubts. At a charge of −1, but for the move of the conduction-band bottom to HSE06's, electrons are bound hardly more deeply than in the perfect crystal, if at all, and may lie on the host. So that charge isn't counted. Whether a charge more negative than 0 is stable isn't known, since that turns on an energy that this method can't give. The hybrid started only from its structures, so a level beside a charge of −1 isn't settled here either.", "With r²SCAN, VASP also relaxed the states that are stable or nearly so in a larger supercell, of 216 atoms whose images lie 14.4 Å apart, and corrected them likewise. That changed their energies by +0.02 eV at +1 and +0.06 eV at −1. DD-RSH-CAM wasn't run in that cell, and its energies at those charges are given the same changes.", "As the Fermi level rises through the gap, the defect's charge seems to go from +1 to −1. (+1/−1) isn't settled: at a charge of 0, the search for a trapped electron found only one that has at most a quarter of its orbital on any one atom, and whose depth this method can't give. Such a carrier can still be a small polaron that one atom shares with its neighbours. By r²SCAN or r²SCAN+rVV10, with the self-interaction taken out, most that we examined had over two thirds of their orbital on seven atoms. Whatever that state's energy, the charges +1 and −1 cross 5.97 eV above the valence-band top and 1.17 eV below the conduction-band bottom, so the donor level is at least that deep. The charge of −1 may not be stable at all, since the state at a charge of 0 may lie lower.", "Counting from the valence-band top, the study from r²SCAN's energies, in HSE06's gap of 5.3 eV, has (+1/−1) unsettled at 4.49 eV. Not all of that study's levels are settled.", "At a charge of +1, it has 4 O at 1.59 to 1.65 Å, where Al had 4 O at 1.74 to 1.78 Å. At a charge of −1, it has 3 O at 1.65 to 1.70 Å, where Al had 4 O at 1.74 to 1.78 Å (of which 1 O is now 3.11 Å away), and one O atom has moved 1.5 Å away from the defect's site.", "The defect's own relaxation in DD-RSH-CAM gained 0.04 eV at +1 and 0.06 eV at −1.", "The levels on the other site are only for information, and are from r²SCAN's energies in the first supercell, counted from HSE06's valence-band top. On Al1 it costs 1.06 eV more in mid-gap, and has (+1/−1) unsettled at 4.71 eV. So a lower state on another site may have been missed.", "These further numbers aren't settled. A state at a charge of 0 isn't counted, since a carrier is held only weakly or loosely, and a distortion that wasn't calculated might trap it. If it is counted, then by DD-RSH-CAM's own states, at +1, 0 and −1, (+1/0) lies 0.27 eV inside the conduction band, and the uncounted state at a charge of 0 misses being stable by 1.44 eV."]}, "run_times": {"this_property": ["Our DFT code, r²SCAN DFPT permittivity and Born charges with their ground state (18 atoms, 72 k-points, further k-points of its own for the field's response): 16 s on 16 vCPUs (AMD EPYC).", "Our DFT code, RPA@r²SCAN dielectric matrix at one q-point with its ground state (18 atoms, 4 k-points, 847 empty bands, 150 eV screening cutoff): 21 s on 16 vCPUs (AMD EPYC).", "Our DFT code, DD-RSH-CAM single point (18 atoms, 32 k-points): 46 s on 16 vCPUs (AMD EPYC).", "Our DFT code, DD-RSH-CAM's screened stand-in single point with band energies (18 atoms, 32 k-points, bands at 2 k-points): 90 s on 16 vCPUs (AMD EPYC).", "Our DFT code, r²SCAN single point (18 atoms, 72 k-points): 12 s on 4 vCPUs (AMD EPYC).", "Our DFT code, HSE06 single point with band energies (18 atoms, 32 k-points, bands at 2 k-points): 44 s on 16 vCPUs (AMD EPYC).", "Our DFT code, r²SCAN single point with band energies (18 atoms, 128 k-points, bands at 4 k-points): 16 s on 4 vCPUs (AMD EPYC).", "Our DFT code, r²SCAN DFPT Γ-point phonons, permittivity and Born charges with their ground state (18 atoms, 72 k-points, further k-points of its own for the field's response): 36 s on 16 vCPUs (AMD EPYC).", "pydefect, finite-size charge corrections, 45 runs: 2 to 4 s each on 4 vCPUs, summing to 2.0 min.", "Its runs, timed or not, include those on the perfect crystal, and the semilocal search for the defect's structures."]}}